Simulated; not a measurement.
{"formula": "Sc6BiSb2Te3", "space_group": "C2/m", "property": "electric field gradients and quadrupole couplings", "method": {"name": "r²SCAN+rVV10", "program": "dft", "known_error": "In our tests on 74 crystals, 83 quadrupole couplings of various elements lay typically 10% from the measured ones, and within 25% four times in five, though small ones can be far off."}, "notes": ["The gradients are for atoms at rest. Vzz is the tensor's principal value of largest size. A coupling is the size of eQVzz/h, for the isotope's tabulated quadrupole moment Q (Stone, IAEA, INDC(NDS)-0833, 2021, and for Bi arXiv:2503.19488). A site's number counts its element's sites in the structure's order. The gradients are calculated with harder PAW data than usual, which can change the gradients at elements other than Bi by about a tenth.", "Spin–orbit coupling is left out, which can move the gradients at and beside Bi, Sb and Te. In our tests it moved some heavy elements' by next to nothing, and Bi's in Bi₂Se₃ by over half."], "caution": "Some of these results are doubtful; see the notes after them.", "structure": {"cell": {"a": 18.155, "b": 4.157, "c": 8.327, "beta": 103.29}, "sites": [["Sc", "4i", 0.1676, 0, 0.094], ["Sc", "4i", 0.1699, 0, 0.577], ["Sc", "4i", 0.496, 0, 0.7483], ["Bi", "2a", 0, 0, 0], ["Sb", "4i", 0.333, 0, 0.666], ["Te", "2c", 0, 0, 0.5], ["Te", "4i", 0.3348, 0, 0.1663]], "relaxed_in": "r²SCAN+rVV10", "starting_structure": "a calculated one from the Alexandria database"}, "values": {"sites": {"Sc1": {"Vzz_1e21_V_per_m2": 0.22, "asymmetry": 0.81, "isotope": "45Sc", "quadrupole_coupling_size_MHz": 1.18, "highest_NQR_line_MHz": 0.235}, "Sc2": {"Vzz_1e21_V_per_m2": 0.17, "asymmetry": 0.34, "isotope": "45Sc", "quadrupole_coupling_size_MHz": 0.902, "highest_NQR_line_MHz": 0.191}, "Sc3": {"Vzz_1e21_V_per_m2": -0.08, "asymmetry": 0.98, "isotope": "45Sc", "quadrupole_coupling_size_MHz": 0.409, "highest_NQR_line_MHz": 0.079}, "Bi": {"Vzz_1e21_V_per_m2": 1.77, "asymmetry": 0.18, "Vzz_axis": "along a", "isotope": "209Bi", "quadrupole_coupling_size_MHz": 18.1, "highest_NQR_line_MHz": 3.01}, "Sb": {"Vzz_1e21_V_per_m2": 0.5, "asymmetry": 0.44, "isotope": "121Sb", "quadrupole_coupling_size_MHz": 6.51, "highest_NQR_line_MHz": 1.89}, "Te1": {"Vzz_1e21_V_per_m2": -1.53, "asymmetry": 0.98}, "Te2": {"Vzz_1e21_V_per_m2": -0.89, "asymmetry": 0.32}}}, "ground_state": {"method": "r²SCAN+rVV10", "program": "dft", "energy_above_hull_meV_per_atom": 36, "magnetic_order": "none"}, "notes_on_the_results": {"notes": ["By Löwdin's projections, Bi's p orbital along the axis of Vzz holds 1.36 electrons, and the two across it 1.36 each on average. These counts move charge from anions to cations, so they compare only between sites with like neighbours, and to about 0.03 electron. In our tests an imbalance of under 0.2 electron followed the gradient poorly.", "At Sc1, Sc2, Sc3, Sb, Te1 and Te2, a coarser mesh of k-points may change the gradient by up to a quarter, or by 0.04 × 10²¹ V/m² where it is small.", "Where the asymmetry is near 1, Vzz's sign and axis say little."]}, "run_times": {"this_property": ["r²SCAN+rVV10 single point with electric field gradients, 2 runs (12 atoms, 800 eV cutoff): 52 s (288 k-points) and 80 s (600 k-points) on 16 vCPUs (AMD EPYC).", "r²SCAN+rVV10 single point (12 atoms, 288 k-points): 26 s on 16 vCPUs (AMD EPYC).", "Together these used 42 vCPU-minutes."]}}